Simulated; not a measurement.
{"material": "amorphous Ca₀.₇Ta₀.₃O₁.₄₅ on GaN", "family": "amorphous insulators on GaN and silicon carbide", "design": {"channel": "GaN", "host": "Ca", "guest": "Ta", "share": 0.3, "nitrogen": 0}, "what": "one cell of amorphous Ca₀.₇Ta₀.₃O₁.₄₅", "formula": "Ca28Ta12O58", "method": "Quenched from the melt with the learned potential PET-MAD, which also gave the vibrations, and relaxed with its cell in r²SCAN (our DFT code). The gap with vibrations is from one snapshot, so its difference from the gap at rest is noisy. A gap is at Γ. It passes over one filled level for every 20 anions, and up to as many empty ones that are spread over fewer than ten atoms. Our DFT code is version 0.2.0, and VASP is version 6.6.1, in our patched build r10. PET-MAD gives forces in two ways, as the gradient of its energy and by a quicker direct prediction, which needn't agree with it. This cell was quenched with the gradient, and the glasses in the method's own check against measurements with the direct forces. The optical permittivity is from r²SCAN in VASP.", "check_against_measurements": {"summary": "Barriers for holes were compared with 18 photoemission values from three groups, mostly of simple oxides on GaN. A change of insulator within one group's values was 0.63 eV off, against 1.03 eV for predicting no change, but among the metal oxides alone it was hardly better than predicting no change. Barriers for electrons failed the same check (1.6 eV off, no better than no change), and oxynitrides, the interface's own dipole and the other properties are unchecked.", "properties": {"barrier for holes": {"bar": "missed, with an error in a change of 0.63 eV, where 0.5 was allowed and predicting no change gives 1.03", "least_change_taken_as_resolved": "0.65 eV"}}, "failed": {"barrier for electrons": "an error in a change of 1.63 eV, against a bar of 0.50 and 1.60 for predicting no change"}}, "known_limit": "Against 12 measured cases on GaN and SiC, ten of this method's conduction edges were within about 0.8 eV, as often high as low. MgO's was about 3 eV too low, and that of an oxide of Al and Ti 1.5 eV too high. So a change in the barrier for electrons between insulators was no better than predicting none.", "caveats": ["By our own rule, a cell is partly crystallised if its cations' strongest Bragg peak is over half a perfect crystal's. Glassy ones have 0.15 to 0.4 of it, and some lie between.", "The hybrid's gaps of these glasses can miss those of real films by about 2 eV either way. Silica's is 9.9 eV against a measured 8.9 (Afanas'ev and Stesmans, 2000), and MgO's barriers on GaN are 2.3 eV for holes and 0.1 for electrons, against a measured 1.2 and 2.8 (Supardan and colleagues, 2019)."], "quench_ps": 13.8, "partly_crystallised": false, "density_g_cm3": 4.713, "optical_permittivity_zz": 3.319, "gap_ev": {"r2scan": 3.938, "hse06": 4.928, "dielectric_dependent_pbe0": 6.119, "dielectric_dependent_pbe0_with_vibrations": 5.785}, "cations": {"Ca": {"anions_around": 5.786, "median_bond_angstrom": 2.371}, "Ta": {"anions_around": 5.167, "median_bond_angstrom": 1.915}}, "largest_force_left_ev_angstrom": 0.02, "structure_from_learned_potential": {"lattice_angstrom": [[11.502, 0.0, 0.0], [0.0, 11.502, 0.0], [0.0, 0.0, 11.502]], "sites_fractional": [["O", 0.5683, 0.4319, 0.9362], ["Ta", 0.4118, 0.4039, 0.971], ["O", 0.2215, 0.4524, 0.6018], ["O", 0.787, 0.6154, 0.4431], ["Ca", 0.4323, 0.3564, 0.2819], ["Ta", 0.4916, 0.4645, 0.5396], ["O", 0.1062, 0.2549, 0.6748], ["Ca", 0.9248, 0.5354, 0.8737], ["O", 0.1383, 0.041, 0.3624], ["O", 0.7346, 0.2186, 0.9012], ["Ca", 0.0278, 0.075, 0.7133], ["O", 0.6946, 0.791, 0.7446], ["Ta", 0.0695, 0.782, 0.6832], ["O", 0.8237, 0.4715, 0.0406], ["O", 0.1063, 0.9258, 0.5985], ["Ca", 0.6597, 0.3669, 0.7521], ["Ca", 0.1254, 0.2975, 0.868], ["Ca", 0.9534, 0.6045, 0.356], ["O", 0.9093, 0.4123, 0.3284], ["Ca", 0.5885, 0.6101, 0.8444], ["O", 0.3556, 0.8416, 0.4494], ["O", 0.3853, 0.6116, 0.5409], ["Ta", 0.7866, 0.0493, 0.5227], ["Ca", 0.2055, 0.6009, 0.4737], ["O", 0.5208, 0.5295, 0.3887], ["O", 0.169, 0.2698, 0.4228], ["O", 0.0844, 0.2384, 0.199], ["O", 0.5287, 0.0391, 0.9225], ["O", 0.7325, 0.0529, 0.6814], ["Ta", 0.559, 0.8256, 0.6647], ["Ta", 0.1992, 0.1381, 0.2533], ["O", 0.3147, 0.3566, 0.8461], ["Ca", 0.0185, 0.9057, 0.4275], ["O", 0.6333, 0.383, 0.5449], ["O", 0.3571, 0.1793, 0.2687], ["O", 0.8996, 0.6842, 0.0009], ["O", 0.0505, 0.7088, 0.5248], ["O", 0.2308, 0.0308, 0.132], ["O", 0.7494, 0.979, 0.9209], ["Ta", 0.4405, 0.7124, 0.406], ["Ca", 0.4288, 0.0731, 0.1082], ["Ca", 0.9818, 0.4006, 0.1419], ["Ca", 0.3286, 0.8039, 0.9045], ["O", 0.6182, 0.0322, 0.1866], ["O", 0.5819, 0.7499, 0.5227], ["O", 0.5439, 0.7583, 0.287], ["Ta", 0.7654, 0.6155, 0.0995], ["O", 0.0775, 0.4499, 0.9643], ["Ca", 0.2974, 0.9556, 0.6244], ["Ca", 0.2629, 0.8429, 0.2177], ["O", 0.8409, 0.0803, 0.3488], ["O", 0.4176, 0.8401, 0.0789], ["O", 0.3663, 0.4561, 0.1245], ["O", 0.3226, 0.6587, 0.2999], ["O", 0.502, 0.9745, 0.6454], ["O", 0.4553, 0.7474, 0.7577], ["O", 0.1585, 0.7665, 0.047], ["Ca", 0.7162, 0.4517, 0.3671], ["Ca", 0.4759, 0.6442, 0.1372], ["O", 0.0177, 0.8942, 0.8002], ["O", 0.755, 0.5291, 0.7742], ["O", 0.4334, 0.2483, 0.0206], ["Ca", 0.5072, 0.1693, 0.5606], ["O", 0.3996, 0.3369, 0.4944], ["O", 0.9484, 0.6851, 0.7427], ["Ta", 0.0084, 0.7583, 0.1224], ["O", 0.8214, 0.8933, 0.5009], ["Ca", 0.6066, 0.8932, 0.0425], ["Ta", 0.658, 0.0937, 0.8342], ["O", 0.2092, 0.7262, 0.7372], ["Ta", 0.702, 0.1411, 0.2697], ["O", 0.0324, 0.1344, 0.905], ["O", 0.919, 0.133, 0.5537], ["O", 0.6494, 0.1081, 0.4422], ["Ca", 0.8826, 0.0921, 0.0162], ["O", 0.3195, 0.1596, 0.6234], ["Ca", 0.6813, 0.3387, 0.0691], ["O", 0.6529, 0.7005, 0.0144], ["Ca", 0.3819, 0.1465, 0.8257], ["O", 0.0428, 0.5915, 0.1744], ["O", 0.6533, 0.5309, 0.1828], ["O", 0.3738, 0.5824, 0.9367], ["O", 0.6172, 0.2829, 0.2699], ["O", 0.8018, 0.2037, 0.1555], ["Ca", 0.7184, 0.774, 0.3702], ["Ca", 0.8556, 0.8236, 0.8716], ["Ca", 0.1256, 0.9727, 0.9581], ["Ca", 0.1999, 0.5647, 0.0603], ["O", 0.5554, 0.1981, 0.7458], ["Ca", 0.7954, 0.6491, 0.629], ["O", 0.2759, 0.9811, 0.8294], ["O", 0.0622, 0.8034, 0.2708], ["O", 0.9584, 0.9054, 0.0609], ["Ta", 0.2254, 0.2901, 0.5715], ["Ca", 0.3181, 0.5586, 0.7427], ["O", 0.8366, 0.7136, 0.2146], ["Ca", 0.9756, 0.2379, 0.3825], ["O", 0.5005, 0.4915, 0.7031]]}, "structure_after_r2scan": {"lattice_angstrom": [[11.613, 0.137, -0.442], [0.137, 11.462, 0.278], [-0.442, 0.278, 11.198]], "sites_fractional": [["O", 0.5639, 0.4403, 0.9331], ["Ta", 0.4176, 0.3959, 0.9772], ["O", 0.1966, 0.4735, 0.5332], ["O", 0.7947, 0.6051, 0.4626], ["Ca", 0.445, 0.3579, 0.2685], ["Ta", 0.4849, 0.4794, 0.5298], ["O", 0.1462, 0.268, 0.6716], ["Ca", 0.9214, 0.5349, 0.8813], ["O", 0.1586, 0.0291, 0.364], ["O", 0.7298, 0.2219, 0.9199], ["Ca", 0.0618, 0.08, 0.7104], ["O", 0.6697, 0.8009, 0.7666], ["Ta", 0.0567, 0.7867, 0.6814], ["O", 0.8371, 0.4706, 0.0538], ["O", 0.1121, 0.9275, 0.5914], ["Ca", 0.6501, 0.3722, 0.7622], ["Ca", 0.1375, 0.2874, 0.8824], ["Ca", 0.9628, 0.5669, 0.4075], ["O", 0.8995, 0.4016, 0.3308], ["Ca", 0.5898, 0.6174, 0.8468], ["O", 0.3783, 0.8664, 0.4037], ["O", 0.3831, 0.6326, 0.512], ["Ta", 0.7942, 0.0132, 0.5567], ["Ca", 0.204, 0.6373, 0.3877], ["O", 0.537, 0.5498, 0.3852], ["O", 0.134, 0.2624, 0.398], ["O", 0.0375, 0.2037, 0.1791], ["O", 0.5212, 0.0472, 0.9231], ["O", 0.7387, 0.0336, 0.7116], ["Ta", 0.5398, 0.8335, 0.6645], ["Ta", 0.1808, 0.1383, 0.2428], ["O", 0.337, 0.2606, 0.925], ["Ca", 0.0179, 0.8999, 0.415], ["O", 0.6192, 0.3819, 0.5539], ["O", 0.3175, 0.219, 0.2456], ["O", 0.9119, 0.682, 0.0159], ["O", 0.058, 0.7137, 0.5238], ["O", 0.2289, 0.0399, 0.1236], ["O", 0.7452, 0.9812, 0.9578], ["Ta", 0.4635, 0.7295, 0.3879], ["Ca", 0.4117, 0.124, 0.0803], ["Ca", 0.0085, 0.4098, 0.1589], ["Ca", 0.3229, 0.8366, 0.8689], ["O", 0.5737, 0.0338, 0.1987], ["O", 0.5908, 0.7635, 0.5266], ["O", 0.5739, 0.7701, 0.2757], ["Ta", 0.7836, 0.6113, 0.1165], ["O", 0.0791, 0.4401, 0.9754], ["Ca", 0.2839, 0.9838, 0.5289], ["Ca", 0.2867, 0.8516, 0.1892], ["O", 0.8134, 0.0023, 0.364], ["O", 0.4191, 0.8097, 0.0469], ["O", 0.376, 0.4805, 0.1124], ["O", 0.3538, 0.6764, 0.2686], ["O", 0.4652, 0.9775, 0.6542], ["O", 0.4407, 0.7402, 0.7438], ["O", 0.1539, 0.7692, 0.0443], ["Ca", 0.7178, 0.4455, 0.3874], ["Ca", 0.5, 0.6387, 0.1411], ["O", 0.0029, 0.904, 0.7892], ["O", 0.7447, 0.536, 0.7811], ["O", 0.5049, 0.2888, 0.1001], ["Ca", 0.5234, 0.1934, 0.5358], ["O", 0.3851, 0.3651, 0.4714], ["O", 0.9435, 0.6876, 0.7477], ["Ta", 0.0257, 0.7541, 0.1396], ["O", 0.8481, 0.8583, 0.558], ["Ca", 0.594, 0.8923, 0.0608], ["Ta", 0.6578, 0.0951, 0.851], ["O", 0.1904, 0.7274, 0.7641], ["Ta", 0.6782, 0.1077, 0.2981], ["O", 0.0187, 0.1406, 0.9017], ["O", 0.9106, 0.1194, 0.5509], ["O", 0.6457, 0.0539, 0.4744], ["Ca", 0.8901, 0.1067, 0.0411], ["O", 0.3277, 0.1736, 0.5694], ["Ca", 0.6904, 0.3404, 0.0837], ["O", 0.6673, 0.7002, 0.0251], ["Ca", 0.3779, 0.13, 0.7754], ["O", 0.0821, 0.5868, 0.2091], ["O", 0.672, 0.521, 0.1925], ["O", 0.3205, 0.5083, 0.8818], ["O", 0.6115, 0.2499, 0.3439], ["O", 0.782, 0.182, 0.1994], ["Ca", 0.7465, 0.7796, 0.3769], ["Ca", 0.8512, 0.8376, 0.8805], ["Ca", 0.1102, 0.9737, 0.9591], ["Ca", 0.2061, 0.5725, 0.0284], ["O", 0.5625, 0.1968, 0.7352], ["Ca", 0.7783, 0.6688, 0.6393], ["O", 0.2426, 0.0111, 0.8259], ["O", 0.1091, 0.8011, 0.2821], ["O", 0.966, 0.9058, 0.0848], ["Ta", 0.22, 0.3077, 0.5329], ["Ca", 0.2977, 0.5851, 0.6931], ["O", 0.8654, 0.7011, 0.2378], ["Ca", 0.9406, 0.2165, 0.3624], ["O", 0.4852, 0.4993, 0.695]]}, "run_times": ["r²SCAN and HSE06 on the channel's crystal in our DFT code (4 atoms): 11 s on 16 vCPUs (Intel Xeon).", "melt and quench of the insulator on the channel with PET-MAD, 10 runs (290 atoms): 857 to 1,846 s each on 16 vCPUs (AMD EPYC, Intel Xeon).", "r²SCAN relaxation of the stack in our DFT code, 10 runs (380 atoms): 488 to 1,270 s each on 16 vCPUs (Intel Xeon).", "melt, quench and vibrations of the glass with PET-MAD, on its energy's gradient, 6 runs (98 atoms): 2,858 to 3,269 s each on 4 vCPUs (AMD EPYC).", "r²SCAN relaxation of the glass in our DFT code, 6 runs (98 atoms): 132 to 413 s each on 16 vCPUs (AMD EPYC, Intel Xeon).", "levels of the glass in our DFT code, once with HSE06 and twice with dielectric-dependent PBE0, 6 runs (98 atoms): 267 to 1,191 s each on 16 vCPUs (AMD EPYC, Intel Xeon)."]}